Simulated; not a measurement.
{"formula": "SmIr3B2", "space_group": "P6/mmm", "property": "Seebeck coefficient against doping and temperature", "of": {"carriers": "holes"}, "method": {"name": "Boltzmann equation at a constant relaxation time, on HSE06's bands without spin–orbit coupling", "program": "Our DFT code and BoltzTraP2 26.3.1", "known_error": "In our tests on five undoped semimetals at 300 K, it had the wrong sign in two, and missed the measured coefficients by 8 to 79 μV/K, while it gave another, Fe₂VAl, a false gap of about 1 eV. In later tests with our DFT code on ScAs and WSi₂, whose bands overlap by over 1 eV, it had the right signs, and missed their small coefficients by up to 7 μV/K. Our only test on a doped crystal whose bands overlap by over 0.1 eV in r²SCAN was Cu₃SbSe₄, which is really a semiconductor, and there it missed measured coefficients by up to 370 μV/K. Those tests were with spin–orbit coupling. Our tests had bands that were fitted to HSE06's levels at fewer k-points."}, "notes": ["Each mass is that of one parabolic band with as many holes and the same conductivity or Seebeck coefficient. Those are of the holes alone, and count the undoped crystal's own among them.", "The values without an axis are for grains of all orientations side by side.", "While one sign of carrier conducts, the coefficient depends on how the relaxation time changes with energy, and not on its length. The second set of values has scattering in proportion to the density of states, which in doped crystals missed measurements by more, nearly always falling short, and sometimes had the wrong sign. Among undoped semimetals it had the measured sign in CoSi, NbP, NbAs, TaAs and ScAs, but on r²SCAN's bands not in Fe₂VAl.", "Doping only moves the Fermi level in the static crystal's bands, which is crude at 10²¹ per cm³. Phonon drag and polarons are left out, and whether the crystal can be so doped or so heated isn't calculated.", "The remaining notes are on the crystal's structure and ground state.", "Sm is calculated as trivalent, with its 4f electrons held in the core, so their moment and levels are left out. Its PAW file is pslibrary's, regenerated with an added f projector that was set by agreement with VASP.", "The ground state's values with spin–orbit coupling are our DFT code's without it, plus the changes that VASP finds in r²SCAN, since our DFT code can't add it with our PAW files that hold 4f electrons in the core."], "caution": "Some of these results are doubtful; see the notes after them.", "values": {"net_doping_per_cm3": [1e+18, 1e+19, 1e+20, 1e+21], "seebeck_coefficient_microvolt_per_K": {"300 K": [-5, -5, -5, -4], "600 K": [-10, -10, -10, -9], "900 K": [-15, -15, -15, -14]}, "seebeck_coefficient_with_scattering_by_density_of_states_microvolt_per_K": {"300 K": [-5, -5, -5, -8], "600 K": [-9, -9, -10, -13], "900 K": [-12, -12, -12, -15]}, "seebeck_coefficient_by_axis_microvolt_per_K": {"a": {"300 K": [-2, -2, -2, -4], "600 K": [-5, -5, -5, -9], "900 K": [-8, -8, -9, -13]}, "c": {"300 K": [-8, -8, -8, -5], "600 K": [-14, -14, -14, -9], "900 K": [-21, -21, -20, -14]}}, "conductivity_over_relaxation_time_1e18_per_ohm_m_s": {"300 K": [360, 360, 350, 340], "600 K": [360, 360, 350, 340], "900 K": [360, 360, 360, 340]}, "conductivity_over_relaxation_time_by_axis_1e18_per_ohm_m_s": {"a": {"300 K": [270, 270, 270, 260], "600 K": [270, 270, 270, 260], "900 K": [260, 260, 260, 250]}, "c": {"300 K": [530, 530, 520, 500], "600 K": [540, 540, 530, 510], "900 K": [550, 550, 550, 530]}}, "undoped_seebeck_coefficient_microvolt_per_K": {"300 K": -5, "600 K": -10, "900 K": -15}, "undoped_seebeck_coefficient_with_scattering_by_density_of_states_microvolt_per_K": {"300 K": -5, "600 K": -9, "900 K": -12}, "undoped_seebeck_coefficient_by_axis_microvolt_per_K": {"a": {"300 K": -2, "600 K": -5, "900 K": -8}, "c": {"300 K": -8, "600 K": -14, "900 K": -21}}, "undoped_conductivity_over_relaxation_time_1e18_per_ohm_m_s": {"300 K": 360, "600 K": 360, "900 K": 360}, "undoped_conductivity_over_relaxation_time_by_axis_1e18_per_ohm_m_s": {"a": {"300 K": 270, "600 K": 270, "900 K": 260}, "c": {"300 K": 530, "600 K": 540, "900 K": 550}}, "undoped_carriers_of_each_sign_per_cm3": {"300 K": 2.1e+21, "600 K": 2.1e+21, "900 K": 2.3e+21}, "fermi_level_below_the_valence_band_top_eV": {"300 K": [0.79, 0.79, 0.8, 0.86], "600 K": [0.79, 0.79, 0.8, 0.86], "900 K": [0.79, 0.79, 0.8, 0.85]}, "conductivity_mass_in_electron_masses": {"300 K": [0.3, 0.3, 0.31, 0.34], "600 K": [0.31, 0.31, 0.32, 0.36], "900 K": [0.34, 0.34, 0.34, 0.38]}, "seebeck_mass_in_electron_masses": {"300 K": [0.61, 0.61, 0.61, 0.57], "600 K": [0.59, 0.59, 0.59, 0.55], "900 K": [0.58, 0.58, 0.58, 0.55]}, "overlap_of_these_bands_eV": 1.56}, "structure": {"cell": {"a": 5.48, "c": 3.127}, "sites": [["Sm", "1a", 0, 0, 0], ["Ir", "3g", 0.5, 0, 0.5], ["B", "2c", "1/3", "2/3", 0]], "relaxed_in": "r²SCAN", "starting_structure": "a calculated one from the Materials Project"}, "ground_state": {"method": "r²SCAN", "program": "our DFT code", "energy_above_hull_meV_per_atom": 20, "magnetic_order_without_4f_moments": "none"}, "notes_on_the_results": {"notes": ["HSE06's levels were calculated at every k-point. A rough fit to them, from r²SCAN's bands, served only to choose the first of those k-points.", "The bands have an overlap of 1.56 eV, against an overlap of 1.46 eV in r²SCAN. A narrow gap or an overlap can change much with the method, and these results with it. The 4f electrons of Sm are held in the core. That leaves out their moments, which would scatter the carriers, and their levels, which may lie in the gap and trap them.", "Within 0.3 eV of their top, the valence bands have maxima at a point near k = (0.5, 0, 0.32) (6 valleys). Here k is in the reciprocal axes of the conventional cell. Valleys with a barrier of under 15 meV between them count as one. Where two bands cross, the interpolation can make the crossing look like a valley.", "These bands leave out spin–orbit coupling, which our DFT code can't give with the PAW files that we made to hold 4f in the core. It would change the coefficient wherever it splits or moves a band's edge.", "The sums count the calculated bands' states within 1.2 eV of the band edges, with BoltzTraP2's limit on the Fermi function's argument (fd._FD_XMAX) set to 60. For the second set, our script finds the mean squared velocity at each energy in bins of 0.005 meV, on up to eight randomly shifted k-meshes.", "BoltzTraP2 interpolated the bands from 796 k-points that symmetry leaves distinct, and misses further points in and around the overlap by about 2 meV. As a check, the sums were repeated with those further points in the interpolation, and on a coarser mesh of the interpolated bands, each time with other random shifts. That changes the given tables of Seebeck coefficients and conductivities by 1% or less, with a coefficient's size taken as at least 86 μV/K and at most 500.", "If the real crystal has a gap, even HSE06 may leave it too narrow or closed, since the structure was relaxed without one, which can move the bonds that set it.", "The undoped crystal's own electrons and holes change the coefficient by 10 μV/K or more up to 10²¹ per cm³ at 300 K, up to 10²¹ at 600 K and up to 10²¹ at 900 K, and the second set's often at heavier doping and lower temperature too. Those values, of which some even have their sign reversed, hang on the overlap, and on giving electrons and holes the same relaxation time.", "The undoped values hang on the overlap, and the coefficient above all on the assumption that electrons and holes have the same relaxation time.", "No doping that was calculated gives the coefficient the carriers' own sign, so they have no power factor."]}, "run_times": {"this_property": ["Our DFT code, r²SCAN single point with band energies, 8 runs (6 atoms, 832 k-points): from 9 s (bands at 16 k-points) to 26 s (bands at 276 k-points) on 4 vCPUs (Intel Xeon), summing to 1.7 min.", "Gaussian-process model of a hybrid's correction to the bands, 5 runs: 2 to 3 s each on 4 vCPUs, summing to 11 s.", "Our DFT code, HSE06 single point with band energies, 9 runs (6 atoms, 112 k-points, light settings): from 44 s (bands at 7 k-points) to 49 min (bands at 414 k-points) on 16 vCPUs (Intel Xeon), summing to 98 min.", "BoltzTraP2, band interpolation and Boltzmann transport, 3 runs (6 atoms, 9 bands): from 88 s (796 irreducible k-points) to 1.8 min (832 irreducible k-points) on 4 vCPUs, summing to 5.0 min.", "BoltzTraP2, band interpolation and search for valleys (6 atoms, 9 bands, 796 irreducible k-points): 54 s on 4 vCPUs (Intel Xeon).", "Together these used 27 vCPU-hours."]}}